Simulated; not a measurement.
{"formula": "Cu2BeGeS4", "space_group": "I-42m", "property": "vacancy", "of": {"defect": "Cu vacancy", "charge": 0}, "method": {"name": "r²SCAN supercell, relaxed in a fixed cell", "program": "dft", "known_error": "In 25 pure metals the vacancy's energy was 0.3 eV from the measured one on average and up to 1.1 eV off, and five vacancies other than O's in compounds with a gap were 0.2 to 1.1 eV too low; no alloy or metallic compound was checked, and of magnetic compounds only two oxides, whose O vacancies were 0.3 and 0.9 eV too high."}, "notes": ["It is in a supercell of 64 atoms that repeats every 10.1 Å.", "In the compound the chemical potential of Cu is at most its element's, and wherever it is lower, the vacancy costs less by as much.", "This functional tends to spread holes that may really be localised, with a distortion and a deep level, and no starting structure was made to localise a single one.", "Only the neutral defect was calculated, though in a crystal with a gap a charged one may cost less.", "The remaining notes are on the crystal's structure and ground state.", "r²SCAN puts Cu's and Ag's filled d levels too high, so such a compound's gap is typically 0.6 to 1.1 eV too narrow, and can close."], "caution": "Some of these results are doubtful; see the notes after them.", "values": {"formation_energy_with_its_atom_put_in_its_element_eV": 0.46, "the_same_with_no_atom_moved_eV": 0.67, "element_as": "fcc Cu (space group Fm-3m)", "change_of_net_moment_muB": null}, "structure": {"cell": {"a": 5.072, "c": 10.663}, "sites": [["Cu", "4d", 0, 0.5, 0.25], ["Be", "2a", 0, 0, 0], ["Ge", "2b", 0, 0, 0.5], ["S", "8i", 0.2398, 0.2398, 0.1198]], "relaxed_in": "r²SCAN", "starting_structure": "a calculated one, made by putting other elements into a structure from the Materials Project or the Crystallography Open Database and relaxing it with the learned potential PET-OMat"}, "ground_state": {"method": "r²SCAN", "program": "dft", "energy_above_hull_meV_per_atom": 26, "magnetic_order": "none"}, "notes_on_the_results": {"notes": ["Relaxing moves the nearest atoms: 4 S by 0.07 Å inwards.", "It has no moment in this cell, where both spins share an odd number of electrons equally, though a lone vacancy would have at least one unpaired. The crystal's gap in r²SCAN is 0.69 eV, and the vacancy leaves 1.0 holes in the valence band or near it. Electrons or holes crowd the band of so small a cell, and an estimate of that, 0.14 eV, has been taken off the energy. Even so, the vacancy's energy can lie 0.5 eV from a lone one's.", "A learned potential (PET-OMat) gave DFT its first guess, and found no other low minimum by pushing the atoms around this vacancy. Two further starting structures for DFT had a new bond between two of the vacancy's anions. Those gave no clearly lower form."]}, "run_times": {"this_property": ["The learned potential PET-OMat, relaxations of a supercell with a vacancy (63 atoms, 1 defect position): 46 s on 16 vCPUs (Intel Xeon).", "r²SCAN relaxation in a fixed cell, 4 runs (16 k-points): from 20 s (64 atoms, 4 steps) to 52 s (63 atoms, 8 steps) on 16 vCPUs, summing to 2.3 min.", "r²SCAN single point, 7 runs (63 atoms): from 26 s to 68 s (both of those: 16 k-points, spin-polarised) on 16 vCPUs, summing to 5.5 min.", "r²SCAN single point, 2 runs: 8 s (8 atoms, 128 k-points) and 45 s (63 atoms, 16 k-points) on 4 vCPUs.", "Together these used 2.3 vCPU-hours.", "Its runs, timed or not, include those on the perfect crystal, but not any shared ones behind its element's energy."]}}